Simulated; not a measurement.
{"formula": "Cu2HgSiTe3S", "space_group": "Cm", "property": "Seebeck coefficient against doping and temperature", "of": {"carriers": "holes"}, "method": {"name": "Boltzmann equation at a constant relaxation time, on HSE06's bands with spin–orbit coupling, as our own script fitted them to its levels and r²SCAN's", "program": "The DFT code and BoltzTraP2 26.3.1", "known_error": "In our tests on 16 doped crystals with gaps under 1 eV in r²SCAN, it missed 66 measured coefficients by 20 μV/K in the median, and nine in ten by under 70."}, "notes": ["BoltzTraP2 interpolated the bands from 458 k-points that symmetry leaves distinct, and misses further points near the edges by about 1 meV.", "Each mass is that of one parabolic band with as many holes and the same conductivity or Seebeck coefficient. Those are of the holes alone, and count the undoped crystal's own among them.", "The values without an axis are for grains of all orientations side by side. In so low a symmetry the axes are the conductivity's principal ones, which are found anew at each doping and temperature.", "While one sign of carrier conducts, the coefficient depends on how the relaxation time changes with energy, and not on its length. The second set of values has scattering in proportion to the density of states, which in doped crystals missed measurements by more, nearly always falling short, and sometimes had the wrong sign.", "Doping only moves the Fermi level in the static crystal's bands, which is crude at 10²¹ per cm³. Phonon drag and polarons are left out, and whether the crystal can be so doped or so heated isn't calculated.", "The remaining notes are on the crystal's structure and ground state.", "r²SCAN+rVV10 puts Cu's and Ag's filled d levels too high, so such a compound's gap is typically 0.6 to 1.1 eV too narrow, and can close."], "caution": "Some of these results are doubtful; see the notes after them.", "structure": {"cell": {"a": 8.411, "b": 8.466, "c": 7.002, "beta": 125.91}, "sites": [["Cu", "4b", 0, 0.2233, 0], ["Hg", "2a", 0.5018, 0, 0.4775], ["Si", "2a", 0.0093, 0, 0.455], ["Te", "2a", 0.6353, 0, 0.1895], ["Te", "4b", 0.1296, 0.2261, 0.7465], ["S", "2a", 0.0992, 0, 0.2227]], "relaxed_in": "r²SCAN+rVV10", "starting_structure": "a calculated one from the Open Quantum Materials Database"}, "values": {"net_doping_per_cm3": [1e+18, 1e+19, 1e+20, 1e+21], "seebeck_coefficient_microvolt_per_K": {"300 K": [367, 186, 72, 42], "600 K": [493, 303, 156, 82], "900 K": [385, 394, 227, 114]}, "seebeck_coefficient_with_scattering_by_density_of_states_microvolt_per_K": {"300 K": [294, 116, 12, 3], "600 K": [395, 205, 53, 10], "900 K": [62, 266, 102, 19]}, "seebeck_coefficient_by_axis_microvolt_per_K": {"best conducting": {"300 K": [369, 186, 64, 35], "600 K": [483, 291, 137, 70], "900 K": [439, 372, 203, 98]}, "second": {"300 K": [354, 176, 85, 48], "600 K": [504, 317, 183, 89], "900 K": [344, 421, 257, 122]}, "third": {"300 K": [383, 205, 92, 49], "600 K": [530, 340, 190, 97], "900 K": [267, 437, 268, 134]}}, "conductivity_over_relaxation_time_1e18_per_ohm_m_s": {"300 K": [0.091, 0.85, 5.9, 42], "600 K": [0.069, 0.67, 5.5, 40], "900 K": [0.072, 0.55, 4.9, 37]}, "conductivity_over_relaxation_time_by_axis_1e18_per_ohm_m_s": {"best conducting": {"300 K": [0.18, 1.7, 12, 59], "600 K": [0.14, 1.3, 10, 56], "900 K": [0.12, 0.99, 8.5, 51]}, "second": {"300 K": [0.063, 0.56, 3.8, 42], "600 K": [0.047, 0.45, 3.9, 40], "900 K": [0.057, 0.41, 3.9, 36]}, "third": {"300 K": [0.026, 0.25, 2.3, 25], "600 K": [0.024, 0.24, 2.3, 24], "900 K": [0.036, 0.24, 2.4, 23]}}, "undoped_seebeck_coefficient_microvolt_per_K": {"600 K": -195, "900 K": -169}, "undoped_seebeck_coefficient_with_scattering_by_density_of_states_microvolt_per_K": {"600 K": -457, "900 K": -349}, "undoped_seebeck_coefficient_by_axis_microvolt_per_K": {"best conducting": {"600 K": -34, "900 K": -98}, "second": {"600 K": -342, "900 K": -247}, "third": {"600 K": -331, "900 K": -204}}, "undoped_conductivity_over_relaxation_time_1e18_per_ohm_m_s": {"600 K": 0.0029, "900 K": 0.056}, "undoped_conductivity_over_relaxation_time_by_axis_1e18_per_ohm_m_s": {"best conducting": {"600 K": 0.0041, "900 K": 0.077}, "second": {"600 K": 0.0027, "900 K": 0.054}, "third": {"600 K": 0.0019, "900 K": 0.038}}, "undoped_carriers_of_each_sign_per_cm3": {"600 K": 1.5e+16, "900 K": 3.2e+17}, "fermi_level_below_the_valence_band_top_eV": {"300 K": [-0.04, 0.03, 0.15, 0.4], "600 K": [-0.16, -0.03, 0.12, 0.38], "900 K": [-0.3, -0.13, 0.07, 0.35]}, "conductivity_mass_in_electron_masses": {"300 K": [0.31, 0.33, 0.47, 0.67], "600 K": [0.41, 0.42, 0.52, 0.71], "900 K": [0.51, 0.52, 0.57, 0.76]}, "seebeck_mass_in_electron_masses": {"300 K": [0.37, 0.39, 0.54, 1.4], "600 K": [0.5, 0.52, 0.69, 1.4], "900 K": [0.71, 0.73, 0.87, 1.4]}, "highest_power_factor_over_relaxation_time_1e10_W_per_m_K2_s": {"300 K": 7.6, "600 K": 27, "900 K": 48}, "doping_at_that_power_factor_per_cm3": {"300 K": 7e+20, "600 K": 1e+21, "900 K": 1e+21}, "seebeck_coefficient_at_that_power_factor_microvolt_per_K": {"300 K": 50, "600 K": 82, "900 K": 114}, "with_a_coefficient_of_at_least_100_microvolt_per_K": {"highest_power_factor_over_relaxation_time_1e10_W_per_m_K2_s": {"300 K": 3.2, "600 K": 25}, "doping_at_that_power_factor_per_cm3": {"300 K": 3e+19, "600 K": 6e+20}, "seebeck_coefficient_at_that_power_factor_microvolt_per_K": {"300 K": 122, "600 K": 101}}, "gap_of_these_bands_eV": 0.7}, "ground_state": {"method": "r²SCAN+rVV10", "program": "dft", "energy_above_hull_meV_per_atom": 45, "magnetic_order": "none"}, "notes_on_the_results": {"notes": ["The bands are r²SCAN's, corrected by a fit to HSE06's own levels at 42 k-points. Near the edges the fit misses a point that is left out of it by about 5 meV, on average.", "The bands have a gap of 0.70 eV, against a gap of 0.18 eV in r²SCAN with spin–orbit coupling. HSE06 was made self-consistent on a thin k-mesh, which can widen a narrow gap by about 0.05 eV.", "Within 0.3 eV of their top, the valence bands have maxima at Γ (one valley), at Γ (one valley, 0.22 eV lower) and at a point near k = (0.94, 0, −0.44) (2 valleys, in one spin–orbit branch, 0.24 eV lower). Here k is in the reciprocal axes of the conventional cell. Valleys with a barrier of under 15 meV between them count as one. Where the coupling parts the spins, a valley that is named for a point may lie beside it.", "The undoped crystal's own electrons and holes change the coefficient by 10 μV/K or more up to 10¹⁸ per cm³ at 900 K, and the second set's often at heavier doping and lower temperature too. Those values hang on the gap, and on giving electrons and holes the same relaxation time.", "The undoped values hang on the gap, and the coefficient above all on the assumption that electrons and holes have the same relaxation time. At 600 K they hold only for a perfect crystal, since a real one's defects can outnumber so few carriers. At 300 K the gap is too wide for the sums to give them.", "The highest power factor is sought among the dopings of 10¹⁷ to 10²¹ per cm³ that give the coefficient the carriers' own sign, and leave the Fermi level within 0.5 eV of the gap. At 600 and 900 K it is still rising at one of those limits. At 300 and 600 K its coefficient is under 100 μV/K in size, so the carriers' own conduction of heat would leave a poor thermoelectric."]}, "run_times": {"this_property": ["r²SCAN single point, 2 runs (8 atoms): 10 s (48 k-points) and 29 s (200 k-points) on 4 vCPUs (AMD EPYC).", "r²SCAN single point with band energies (8 atoms, 120 k-points, bands at 172 k-points): 16 s on 16 vCPUs (AMD EPYC).", "r²SCAN single point with band energies (8 atoms, 120 k-points, bands at 10 k-points): 18 s on 4 vCPUs (AMD EPYC).", "r²SCAN+SOC single point with band energies, 9 runs (8 atoms, 100 k-points): from 26 s (bands at 24 k-points) to 98 s (bands at 63 k-points) on 16 vCPUs (Intel Xeon), summing to 8.9 min.", "Gaussian-process model of a hybrid's correction to the bands, 3 runs: 2 s each on 4 vCPUs (AMD EPYC), summing to 6 s.", "HSE06+SOC single point with band energies, 2 runs (8 atoms, 16 k-points, light settings): 4.1 min (bands at 15 k-points) and 5.1 min (bands at 19 k-points) on 16 vCPUs (Intel Xeon).", "BoltzTraP2, band interpolation and Boltzmann transport (8 atoms, 8 bands, 458 irreducible k-points): 21 s on 4 vCPUs (AMD EPYC).", "BoltzTraP2, band interpolation and search for valleys (8 atoms, 8 bands, 458 irreducible k-points): 18 s on 4 vCPUs (AMD EPYC).", "Together these used 5.0 vCPU-hours."]}}